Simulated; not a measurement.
{"formula": "AlVSbO6", "space_group": "P4_2nm", "property": "altermagnetism and spin splitting", "method": {"name": "r²SCAN+U (U = 1 eV on V)", "program": "dft", "known_error": "Its classing of a given order agreed with a second analysis for all 137 antiferromagnets in our tests, and r²SCAN overstated the largest splitting by 40% in the one metal that we set against photoemission (Yang et al., arXiv:2405.12575)."}, "notes": ["A mean splitting is over a k-mesh with points where symmetry allows no splitting, which in our tests made it typically 5% too low, and can hide most of a small one.", "The remaining notes are on the crystal's structure and ground state.", "r²SCAN+U can choose the wrong magnetic order, or give one to a crystal that really has none.", "A U can give moments to a compound with one d electron that really has none, as it does the metal SrVO₃, and VO₂, whose ions really pair."], "structure": {"cell": {"a": 4.498, "c": 8.955}, "sites": [["Al", "2a", 0, 0, 0], ["V", "2a", 0, 0, 0.3317], ["Sb", "2a", 0, 0, 0.6652], ["O", "4c", 0.1896, 0.1896, 0.1627], ["O", "4c", 0.1985, 0.1985, 0.8369], ["O", "4c", 0.2003, 0.2003, 0.4958]], "relaxed_in": "r²SCAN+U (U = 1 eV on V)", "starting_structure": "a guess, made by putting other elements into another crystal's structure, and relaxing or resizing it with learned potentials"}, "values": {"is_altermagnet": true, "largest_spin_moment_within_a_sphere_μB": 0.82, "wave_type": "d", "mean_splitting_in_the_top_1_eV_of_filled_states_eV": 0.019, "mean_splitting_in_the_bottom_1_eV_of_empty_states_eV": 0.063, "largest_splitting_in_those_filled_states_eV": 0.149, "is_clearly_below_other_sorts_of_order": true, "best_other_order_less_best_altermagnet_meV_per_magnetic_atom": 1.3}, "ground_state": {"method": "r²SCAN+U", "program": "dft", "energy_above_hull_meV_per_atom": 0, "magnetic_order": "antiferromagnetic"}, "notes_on_the_results": {"notes": ["In the calculated order, spins are parallel out to 4.50 Å, and opposed in all of the V–V pairs at 5.49 Å and in none at 6.36 Å. The real crystal's pattern can be another.", "It is an altermagnet, of d-wave type. No translation or inversion takes one spin's atoms to the other's, but a fourfold screw rotation does. So the two spins' bands are split, with a sign that changes across two surfaces through Γ. Of the orders that were searched, the best that isn't an altermagnet lies 1.3 meV per V higher. That compares the best order of each sort on the structure and k-points of the search's rougher runs, and so leaves out what each gains by relaxing. An order that alternates from cell to cell is no altermagnet. For each of the 5 distinct ways to double the cell, the one that is most like this order was also run, with no atom moved from this order's own relaxed structure. The lowest of those, which alternates across the (001) planes, lies 3.1 meV per V higher. The energy that is given for the best other order counts the lowest of the doubled cells too.", "The splittings leave out spin–orbit coupling, and are between each band and the same band of the other spin at its k-point. The largest splitting found in the top 1 eV of the filled states is 0.15 eV, between −0.16 and −0.01 eV from the valence top, at a point near k = (0.28, 0.28, 0). Bands are paired in order of energy, which understates a splitting where they cross. Here k is in the reciprocal axes of the conventional cell."]}, "run_times": {"this_property": ["r²SCAN+U single point (18 atoms, 128 k-points, spin-polarised): 35 s on 4 vCPUs (AMD EPYC).", "r²SCAN+U single point, 5 runs (36 atoms, 64 k-points, spin-polarised): 17 to 38 s each on 16 vCPUs (AMD EPYC), summing to 2.3 min.", "Together these used 39 vCPU-minutes."]}}